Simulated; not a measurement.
{"formula": "GeSe", "space_group": "Pnma", "property": "an insulator's quasiparticle gap, as photoemission measures it", "method": {"name": "G₀W₀, starting from the crystal as relaxed in r²SCAN+rVV10", "program": "dft", "settings": {"start": "HSE06"}, "as_run": ["G₀W₀ from HSE06, by the DFT code, on the structure that r²SCAN+rVV10 relaxed in the DFT code, with the screening's full dependence on frequency and without spin–orbit coupling or phonons."], "by_quantity": ["band gap, least direct gap: G₀W₀ from HSE06"], "in_general": "One step of many-body perturbation theory corrects a starting functional's band edges for screened exchange and correlation. Excitons, phonons and spin–orbit coupling, which usually lower absorption edges, are left out. Started from r²SCAN it averaged 0.1 eV above 24 simple solids' measured gaps, and started from HSE06 0.3, scattering by 0.2. From r²SCAN, shallow filled d levels left gaps too narrow, by 1.4 eV in CuCl and 0.5 in ZnO, probably partly because our basis is incomplete. The DFT code calculates the quasiparticle levels. Our own scripts extrapolate them in plane waves and k-points, interpolate the corrections onto the crystal's denser bands, and for heavy atoms may estimate spin–orbit coupling from its effect in r²SCAN."}, "notes": ["G₀W₀ from HSE06, by the DFT code, on the structure that r²SCAN+rVV10 relaxed in the DFT code, with the screening's full dependence on frequency and without spin–orbit coupling or phonons."], "values": {"band_gap_by_G₀W₀_from_HSE06_in_eV": 1.61, "least_direct_gap_by_G₀W₀_from_HSE06_in_eV": 1.61, "excess_of_the_least_direct_gap_over_the_band_gap_by_G₀W₀_from_HSE06_in_eV": 0}, "structure": {"cell": {"a": 10.957, "b": 3.798, "c": 4.547}, "sites": [["Ge", "4c", 0.1242, 0.25, 0.1164], ["Se", "4c", 0.3518, 0.25, 0.9896]], "relaxed_in": "r²SCAN+rVV10", "starting_structure": "a measured one from the Crystallography Open Database"}, "notes_on_the_results": {"notes": ["Band gap by G₀W₀: 1.61 eV, direct, at Γ. Other k-points, in another valley or along a flat band, lie so near an edge in energy that whether the gap is direct is too close to tell. Taken at face value, the valence band is 0.04 eV lower at a point near k = (0, 0, 0.32) than at Γ. Here k is in the reciprocal axes of the conventional cell.", "In HSE06, G₀W₀'s two edge states lie 1.36 eV apart. With bare exact exchange in place of HSE06's exchange and correlation they would lie 5.8 eV apart, so screening takes back 4.1 eV. The quasiparticles' weights Z are 0.78 at the top and 0.80 at the bottom.", "Convergence: 96 k-points, with the screening and the empty bands cut off at 100 eV, give an unconverged 1.42 eV. Extrapolating the mesh, from 36 and 96 points, changes that by 0.00 eV. Extrapolating the basis, by runs with harder PAW files and cutoffs of up to 260 eV on a coarser mesh, from r²SCAN, and by a remainder that is fitted to higher cutoffs in small cells, changes it by +0.19 eV. The numerical error is about ±0.06 eV, mostly from the basis.", "Spin–orbit coupling narrows r²SCAN's gap by 0.02 eV."], "on_the_method": {"caveats": ["The numerical error is about ±0.06 eV, mostly from the basis."], "uncertainty_of_the_calculation": {"band gap": "0.06 eV"}}}, "run_times": {"this_calculation": ["G₀W₀@HSE06 quasiparticle energies with their ground state (8 atoms, 36 k-points, 490 bands, 100 eV screening cutoff): 14 min on 16 vCPUs (AMD EPYC).", "G₀W₀@HSE06 quasiparticle energies with their ground state (8 atoms, 96 k-points, 490 bands, 100 eV screening cutoff): 17 min on 60 vCPUs (Intel Xeon).", "G₀W₀@r²SCAN quasiparticle energies with their ground state, 3 runs (8 atoms, 4 k-points): from 55 s (490 bands, 100 eV screening cutoff) to 5.1 min (971 bands, 165 eV screening cutoff) on 4 vCPUs (Intel Xeon), summing to 7.8 min.", "G₀W₀@r²SCAN quasiparticle energies with their ground state (8 atoms, 4 k-points, 1,861 bands, 260 eV screening cutoff): 12 min on 16 vCPUs (AMD EPYC).", "r²SCAN+rVV10 single point with band energies (8 atoms, 60 k-points, bands at 28 k-points): 22 s on 4 vCPUs (Intel Xeon).", "r²SCAN single point, 2 runs (8 atoms): 7 s (60 k-points) and 16 s (210 k-points) on 4 vCPUs (Intel Xeon).", "r²SCAN single point with band energies, 2 runs (8 atoms, 60 k-points): 18 s (bands at 11 k-points) and 35 s (bands at 84 k-points) on 4 vCPUs (Intel Xeon).", "r²SCAN+SOC single point with band energies (8 atoms, 60 k-points, with a search for the band edges over many further k-points): 1.8 min on 16 vCPUs (AMD EPYC).", "Together these used 25 vCPU-hours."]}}